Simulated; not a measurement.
{"formula": "Fe3Sn2S2", "space_group": "R-3m", "property": "band gap", "method": {"name": "HSE06, without phonons or spin–orbit coupling", "program": "dft", "known_error": "In our tests HSE06 left no gap in two magnets that are measured to have one of about 1 eV or more."}, "notes": ["The calculation keeps the crystal's symmetry, so it could miss a gap that needs orbitals or charges to order, or atoms to pair.", "The remaining notes are on the crystal's structure and ground state.", "r²SCAN can give a metal moments that are too large, or that the real one lacks, and can choose the wrong order.", "r²SCAN puts the magnetic metals Cr, Fe and Co too low in energy beside many of their compounds, so this crystal's energy above the hull may be too high."], "structure": {"cell": {"a": 5.5, "c": 13.636}, "sites": [["Fe", "9d", 0.5, 0, 0.5], ["Sn", "3a", 0, 0, 0], ["Sn", "3b", 0, 0, 0.5], ["S", "6c", 0, 0, 0.2839]], "relaxed_in": "r²SCAN", "starting_structure": "a calculated one from the Alexandria database"}, "values": {"band_gap_eV": 0.0}, "ground_state": {"method": "r²SCAN", "program": "dft", "energy_above_hull_meV_per_atom": 111, "band_gap_eV": 0.0, "band_gap_with_spin_orbit_eV": 0.0, "magnetic_order": "ferromagnetic"}, "notes_on_the_results": {"notes": ["It isn't counted as a half-metal in HSE06: the minority spin has a gap of 0.29 eV, but the Fermi level lies at or beyond its upper edge."]}, "run_times": {"this_property": ["HSE06 single point with band energies, 3 runs (7 atoms, 5×5×5 k-mesh, spin-polarised): from 39 s (bands at 2 k-points) to 51 s (bands at 7 k-points) on 16 vCPUs (AMD EPYC), summing to 2.2 min.", "PBEsol+U single point (7 atoms, 3×3×3 k-mesh, spin-polarised): 5 s on 4 vCPUs (AMD EPYC).", "PBEsol+U search for the lowest filling of the orbitals (7 atoms, 3×3×3 k-mesh, spin-polarised, light settings): 27 s on 4 vCPUs (AMD EPYC).", "PBEsol+U single point (7 atoms, 3×3×3 k-mesh, spin-polarised): 6 s on 4 vCPUs (AMD EPYC).", "Together these used 38 vCPU-minutes."]}}